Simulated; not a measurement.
{"material": "amorphous Sc₀.₆Zr₀.₄O₁.₄₆N₀.₁₆ on GaN", "family": "amorphous insulators on GaN and silicon carbide", "design": {"channel": "GaN", "host": "Sc", "guest": "Zr", "share": 0.4, "nitrogen": 0.1}, "what": "one periodic stack of amorphous Sc₀.₆Zr₀.₄O₁.₄₆N₀.₁₆ and GaN(0001), with two interfaces", "formula": "Ga120Sc26Zr17H18N128O70", "method": "Quenched from the melt with the learned potential PET-MAD, and partly relaxed in r²SCAN with the channel's inner planes held. The barriers use this stack's line-up, HSE06 edges for the channel, and dielectric-dependent PBE0 edges for the vibrating glass. The channel is two mirrored halves, whose backs are capped with hydrogen and face each other across a gap.", "check_against_measurements": {"summary": "Barriers for holes were compared with 18 photoemission values from three groups, mostly of simple oxides on GaN. A change of insulator within one group's values was 0.63 eV off, against 1.03 eV for predicting no change, but among the metal oxides alone it was hardly better than predicting no change. Barriers for electrons failed the same check (1.6 eV off, no better than no change), and oxynitrides, the interface's own dipole and the other properties are unchecked.", "properties": {"barrier for holes": {"bar": "missed, with an error in a change of 0.63 eV, where 0.5 was allowed and predicting no change gives 1.03", "least_change_taken_as_resolved": "0.65 eV"}}, "failed": {"barrier for electrons": "an error in a change of 1.63 eV, against a bar of 0.50 and 1.60 for predicting no change"}}, "known_limit": "Against 12 measured cases on GaN and SiC, ten of this method's conduction edges were within about 0.8 eV, as often high as low. MgO's was about 3 eV too low, and that of an oxide of Al and Ti 1.5 eV too high. So a change in the barrier for electrons between insulators was no better than predicting none.", "caveats": ["By our own rule, a cell is partly crystallised if its cations' strongest Bragg peak is over half a perfect crystal's. Glassy ones have 0.15 to 0.4 of it, and some lie between.", "The hybrid's gaps of these glasses can miss those of real films by about 2 eV either way. Silica's is 9.9 eV against a measured 8.9 (Afanas'ev and Stesmans, 2000), and MgO's barriers on GaN are 2.3 eV for holes and 0.1 for electrons, against a measured 1.2 and 2.8 (Supardan and colleagues, 2019)."], "quench_ps": 13.8, "partly_crystallised": false, "strongest_bragg_peak_of_the_cations": 0.39, "barriers_ev": {"electrons": 1.786, "holes": -0.182}, "r2scan_gap_at_one_k_point_ev": 1.777, "largest_force_left_ev_angstrom": 0.069, "structure_from_learned_potential": {"lattice_angstrom": [[9.567, 5.524, 0.0], [-9.567, 5.524, 0.0], [0.0, 0.0, 46.741]], "sites_fractional": [["Ga", 0.0028, 0.5028, 0.5988], ["Ga", 0.1681, 0.8355, 0.5997], ["Ga", 0.0012, 0.0029, 0.5994], ["Ga", 0.1689, 0.338, 0.6005], ["Ga", 0.3346, 0.668, 0.6004], ["Ga", 0.336, 0.1704, 0.6003], ["Ga", 0.5007, 0.5017, 0.6008], ["Ga", 0.6687, 0.8372, 0.5994], ["Ga", 0.5008, 0.003, 0.5996], ["Ga", 0.6687, 0.3369, 0.6001], ["Ga", 0.8355, 0.6686, 0.5994], ["Ga", 0.8346, 0.1689, 0.5996], ["N", 0.1706, 0.6706, 0.5864], ["N", 0.3348, 0.0038, 0.5864], ["N", 0.1691, 0.1698, 0.587], ["N", 0.3362, 0.5027, 0.5865], ["N", 0.5012, 0.8362, 0.5866], ["N", 0.5018, 0.3362, 0.587], ["N", 0.6673, 0.6684, 0.5869], ["N", 0.8348, 0.002, 0.5859], ["N", 0.6672, 0.1698, 0.5866], ["N", 0.8334, 0.5018, 0.586], ["N", 0.0011, 0.8357, 0.5863], ["N", 0.0018, 0.3343, 0.5864], ["Ga", 0.1676, 0.6674, 0.5446], ["Ga", 0.3335, 0.0006, 0.5446], ["Ga", 0.1672, 0.1673, 0.5449], ["Ga", 0.3338, 0.5003, 0.5448], ["Ga", 0.4999, 0.8335, 0.5447], ["Ga", 0.5003, 0.3338, 0.5449], ["Ga", 0.6665, 0.6666, 0.5448], ["Ga", 0.8335, 0.0002, 0.5444], ["Ga", 0.6667, 0.1671, 0.5446], ["Ga", 0.833, 0.5, 0.5444], ["Ga", 0.0001, 0.8336, 0.5445], ["Ga", 0.0004, 0.3332, 0.5446], ["N", 0.0, 0.5, 0.531], ["N", 0.1667, 0.8333, 0.531], ["N", 0.0, 0.0, 0.531], ["N", 0.1667, 0.3333, 0.531], ["N", 0.3333, 0.6667, 0.531], ["N", 0.3333, 0.1667, 0.531], ["N", 0.5, 0.5, 0.531], ["N", 0.6667, 0.8333, 0.531], ["N", 0.5, 0.0, 0.531], ["N", 0.6667, 0.3333, 0.531], ["N", 0.8333, 0.6667, 0.531], ["N", 0.8333, 0.1667, 0.531], ["Ga", 0.0, 0.5, 0.4891], ["Ga", 0.1667, 0.8333, 0.4891], ["Ga", 0.0, 0.0, 0.4891], ["Ga", 0.1667, 0.3333, 0.4891], ["Ga", 0.3333, 0.6667, 0.4891], ["Ga", 0.3333, 0.1667, 0.4891], ["Ga", 0.5, 0.5, 0.4891], ["Ga", 0.6667, 0.8333, 0.4891], ["Ga", 0.5, 0.0, 0.4891], ["Ga", 0.6667, 0.3333, 0.4891], ["Ga", 0.8333, 0.6667, 0.4891], ["Ga", 0.8333, 0.1667, 0.4891], ["N", 0.1667, 0.6667, 0.4754], ["N", 0.3333, 1.0, 0.4754], ["N", 0.1667, 0.1667, 0.4754], ["N", 0.3333, 0.5, 0.4754], ["N", 0.5, 0.8333, 0.4754], ["N", 0.5, 0.3333, 0.4754], ["N", 0.6667, 0.6667, 0.4754], ["N", 0.8333, 1.0, 0.4754], ["N", 0.6667, 0.1667, 0.4754], ["N", 0.8333, 0.5, 0.4754], ["N", 0.0, 0.8333, 0.4754], ["N", 1.0, 0.3333, 0.4754], ["Ga", 0.1667, 0.6667, 0.4336], ["Ga", 0.3333, 1.0, 0.4336], ["Ga", 0.1667, 0.1667, 0.4336], ["Ga", 0.3333, 0.5, 0.4336], ["Ga", 0.5, 0.8333, 0.4336], ["Ga", 0.5, 0.3333, 0.4336], ["Ga", 0.6667, 0.6667, 0.4336], ["Ga", 0.8333, 1.0, 0.4336], ["Ga", 0.6667, 0.1667, 0.4336], ["Ga", 0.8333, 0.5, 0.4336], ["Ga", 0.0, 0.8333, 0.4336], ["Ga", 1.0, 0.3333, 0.4336], ["N", 0.0, 0.5, 0.4199], ["N", 0.1667, 0.8333, 0.4199], ["N", 0.0, 0.0, 0.4199], ["N", 0.1667, 0.3333, 0.4199], ["N", 0.3333, 0.6667, 0.4199], ["N", 0.3333, 0.1667, 0.4199], ["N", 0.5, 0.5, 0.4199], ["N", 0.6667, 0.8333, 0.4199], ["N", 0.5, 0.0, 0.4199], ["N", 0.6667, 0.3333, 0.4199], ["N", 0.8333, 0.6667, 0.4199], ["N", 0.8333, 0.1667, 0.4199], ["Ga", 0.0, 0.5, 0.378], ["Ga", 0.1667, 0.8333, 0.378], ["Ga", 0.0, 0.0, 0.378], ["Ga", 0.1667, 0.3333, 0.378], ["Ga", 0.3333, 0.6667, 0.378], ["Ga", 0.3333, 0.1667, 0.378], ["Ga", 0.5, 0.5, 0.378], ["Ga", 0.6667, 0.8333, 0.378], ["Ga", 0.5, 0.0, 0.378], ["Ga", 0.6667, 0.3333, 0.378], ["Ga", 0.8333, 0.6667, 0.378], ["Ga", 0.8333, 0.1667, 0.378], ["N", 0.1667, 0.6667, 0.3643], ["N", 0.3333, 1.0, 0.3643], ["N", 0.1667, 0.1667, 0.3643], ["N", 0.3333, 0.5, 0.3643], ["N", 0.5, 0.8333, 0.3643], ["N", 0.5, 0.3333, 0.3643], ["N", 0.6667, 0.6667, 0.3643], ["N", 0.8333, 1.0, 0.3643], ["N", 0.6667, 0.1667, 0.3643], ["N", 0.8333, 0.5, 0.3643], ["N", 0.0, 0.8333, 0.3643], ["N", 1.0, 0.3333, 0.3643], ["H", 0.3333, 1.0, 0.3425], ["H", 0.1667, 0.1667, 0.3425], ["H", 0.3333, 0.5, 0.3425], ["H", 0.5, 0.8333, 0.3425], ["H", 0.6667, 0.6667, 0.3425], ["H", 0.6667, 0.1667, 0.3425], ["H", 0.8333, 0.5, 0.3425], ["H", 0.0, 0.8333, 0.3425], ["H", 1.0, 0.3333, 0.3425], ["Ga", 0.9938, 0.4991, 0.999], ["Ga", 0.1655, 0.8292, 0.9986], ["Ga", 0.0022, 0.9993, 0.001], ["Ga", 0.1699, 0.3295, 0.9989], ["Ga", 0.3271, 0.6609, 0.999], ["Ga", 0.3282, 0.1588, 0.9985], ["Ga", 0.4995, 0.4979, 0.0079], ["Ga", 0.66, 0.8313, 0.0007], ["Ga", 0.4946, 0.9939, 0.9981], ["Ga", 0.6666, 0.3334, 0.9983], ["Ga", 0.8326, 0.6656, 0.9994], ["Ga", 0.8317, 0.1637, 0.0067], ["N", 0.1622, 0.6614, 0.0137], ["N", 0.332, 0.9965, 0.0134], ["N", 0.167, 0.1652, 0.0143], ["N", 0.3311, 0.4968, 0.0144], ["N", 0.494, 0.829, 0.0138], ["N", 0.4964, 0.3274, 0.0128], ["N", 0.6652, 0.6672, 0.0146], ["N", 0.831, 0.9962, 0.0143], ["N", 0.6629, 0.1634, 0.0125], ["N", 0.8297, 0.4982, 0.0142], ["N", 0.0004, 0.8316, 0.0135], ["N", 0.0013, 0.3325, 0.0119], ["Ga", 0.1662, 0.6667, 0.0551], ["Ga", 0.3327, 0.9989, 0.055], ["Ga", 0.1673, 0.1666, 0.0556], ["Ga", 0.3316, 0.5002, 0.0564], ["Ga", 0.4987, 0.8329, 0.0553], ["Ga", 0.4993, 0.3302, 0.0559], ["Ga", 0.6686, 0.6684, 0.0566], ["Ga", 0.8334, 0.9982, 0.0565], ["Ga", 0.664, 0.1659, 0.0557], ["Ga", 0.8333, 0.5001, 0.0554], ["Ga", 0.001, 0.8328, 0.0552], ["Ga", 0.0022, 0.3356, 0.0557], ["N", 0.0, 0.5, 0.0693], ["N", 0.1667, 0.8333, 0.0693], ["N", 0.0, 0.0, 0.0693], ["N", 0.1667, 0.3333, 0.0693], ["N", 0.3333, 0.6667, 0.0693], ["N", 0.3333, 0.1667, 0.0693], ["N", 0.5, 0.5, 0.0693], ["N", 0.6667, 0.8333, 0.0693], ["N", 0.5, 0.0, 0.0693], ["N", 0.6667, 0.3333, 0.0693], ["N", 0.8333, 0.6667, 0.0693], ["N", 0.8333, 0.1667, 0.0693], ["Ga", 0.0, 0.5, 0.1111], ["Ga", 0.1667, 0.8333, 0.1111], ["Ga", 0.0, 0.0, 0.1111], ["Ga", 0.1667, 0.3333, 0.1111], ["Ga", 0.3333, 0.6667, 0.1111], ["Ga", 0.3333, 0.1667, 0.1111], ["Ga", 0.5, 0.5, 0.1111], ["Ga", 0.6667, 0.8333, 0.1111], ["Ga", 0.5, 0.0, 0.1111], ["Ga", 0.6667, 0.3333, 0.1111], ["Ga", 0.8333, 0.6667, 0.1111], ["Ga", 0.8333, 0.1667, 0.1111], ["N", 0.1667, 0.6667, 0.1248], ["N", 0.3333, 1.0, 0.1248], ["N", 0.1667, 0.1667, 0.1248], ["N", 0.3333, 0.5, 0.1248], ["N", 0.5, 0.8333, 0.1248], ["N", 0.5, 0.3333, 0.1248], ["N", 0.6667, 0.6667, 0.1248], ["N", 0.8333, 1.0, 0.1248], ["N", 0.6667, 0.1667, 0.1248], ["N", 0.8333, 0.5, 0.1248], ["N", 0.0, 0.8333, 0.1248], ["N", 1.0, 0.3333, 0.1248], ["Ga", 0.1667, 0.6667, 0.1667], ["Ga", 0.3333, 1.0, 0.1667], ["Ga", 0.1667, 0.1667, 0.1667], ["Ga", 0.3333, 0.5, 0.1667], ["Ga", 0.5, 0.8333, 0.1667], ["Ga", 0.5, 0.3333, 0.1667], ["Ga", 0.6667, 0.6667, 0.1667], ["Ga", 0.8333, 1.0, 0.1667], ["Ga", 0.6667, 0.1667, 0.1667], ["Ga", 0.8333, 0.5, 0.1667], ["Ga", 0.0, 0.8333, 0.1667], ["Ga", 1.0, 0.3333, 0.1667], ["N", 0.0, 0.5, 0.1804], ["N", 0.1667, 0.8333, 0.1804], ["N", 0.0, 0.0, 0.1804], ["N", 0.1667, 0.3333, 0.1804], ["N", 0.3333, 0.6667, 0.1804], ["N", 0.3333, 0.1667, 0.1804], ["N", 0.5, 0.5, 0.1804], ["N", 0.6667, 0.8333, 0.1804], ["N", 0.5, 0.0, 0.1804], ["N", 0.6667, 0.3333, 0.1804], ["N", 0.8333, 0.6667, 0.1804], ["N", 0.8333, 0.1667, 0.1804], ["Ga", 0.0, 0.5, 0.2223], ["Ga", 0.1667, 0.8333, 0.2223], ["Ga", 0.0, 0.0, 0.2223], ["Ga", 0.1667, 0.3333, 0.2223], ["Ga", 0.3333, 0.6667, 0.2223], ["Ga", 0.3333, 0.1667, 0.2223], ["Ga", 0.5, 0.5, 0.2223], ["Ga", 0.6667, 0.8333, 0.2223], ["Ga", 0.5, 0.0, 0.2223], ["Ga", 0.6667, 0.3333, 0.2223], ["Ga", 0.8333, 0.6667, 0.2223], ["Ga", 0.8333, 0.1667, 0.2223], ["N", 0.1667, 0.6667, 0.236], ["N", 0.3333, 1.0, 0.236], ["N", 0.1667, 0.1667, 0.236], ["N", 0.3333, 0.5, 0.236], ["N", 0.5, 0.8333, 0.236], ["N", 0.5, 0.3333, 0.236], ["N", 0.6667, 0.6667, 0.236], ["N", 0.8333, 1.0, 0.236], ["N", 0.6667, 0.1667, 0.236], ["N", 0.8333, 0.5, 0.236], ["N", 0.0, 0.8333, 0.236], ["N", 1.0, 0.3333, 0.236], ["H", 0.3333, 1.0, 0.2578], ["H", 0.1667, 0.1667, 0.2578], ["H", 0.3333, 0.5, 0.2578], ["H", 0.5, 0.8333, 0.2578], ["H", 0.6667, 0.6667, 0.2578], ["H", 0.6667, 0.1667, 0.2578], ["H", 0.8333, 0.5, 0.2578], ["H", 0.0, 0.8333, 0.2578], ["H", 1.0, 0.3333, 0.2578], ["O", 0.8131, 0.1462, 0.6386], ["Zr", 0.1707, 0.9506, 0.771], ["O", 0.6999, 0.6977, 0.7425], ["Sc", 0.3115, 0.5047, 0.6673], ["O", 0.5755, 0.524, 0.8013], ["N", 0.8347, 0.8357, 0.8998], ["Zr", 0.8635, 0.4939, 0.6653], ["Sc", 0.4795, 0.8056, 0.9395], ["O", 0.1131, 0.3406, 0.7486], ["Sc", 0.494, 0.8334, 0.6619], ["Zr", 0.9848, 0.3365, 0.716], ["N", 0.8145, 0.6737, 0.9601], ["Sc", 0.9548, 0.9675, 0.8155], ["Sc", 0.1695, 0.1839, 0.6637], ["N", 0.3157, 0.6384, 0.9591], ["O", 0.4182, 0.2389, 0.8474], ["O", 0.0001, 0.1474, 0.9098], ["Sc", 0.1335, 0.3204, 0.8798], ["Zr", 0.0703, 0.704, 0.8217], ["Sc", 0.1713, 0.6701, 0.7132], ["N", 0.8317, 0.8365, 0.6898], ["O", 0.297, 0.7004, 0.7482], ["O", 0.8331, 0.589, 0.8193], ["Sc", 0.8647, 0.4246, 0.7755], ["O", 0.8006, 0.8817, 0.8458], ["Sc", 0.6463, 0.4253, 0.83], ["O", 0.1656, 0.6779, 0.8546], ["N", 0.2441, 0.8483, 0.7996], ["O", 0.6708, 0.8389, 0.6397], ["Zr", 0.1482, 0.6455, 0.9364], ["O", 0.6687, 0.3374, 0.641], ["Zr", 0.8715, 0.0349, 0.8763], ["O", 0.1783, 0.8157, 0.9593], ["Sc", 0.1525, 0.2293, 0.7785], ["O", 0.6418, 0.5022, 0.9086], ["O", 0.7399, 0.309, 0.8103], ["O", 0.3526, 0.8615, 0.6912], ["O", 0.0255, 0.8367, 0.7364], ["O", 0.5214, 0.6928, 0.6877], ["O", 0.9944, 0.5074, 0.637], ["O", 0.5111, 0.5, 0.6412], ["O", 0.188, 0.3463, 0.6399], ["O", 0.4862, 0.6596, 0.9124], ["O", 0.2042, 0.3248, 0.9605], ["O", 0.6058, 0.0026, 0.7996], ["Zr", 0.7532, 0.226, 0.8479], ["Zr", 0.6727, 0.8304, 0.7193], ["Sc", 0.3057, 0.659, 0.876], ["O", 0.3462, 0.1789, 0.6411], ["O", 0.0221, 0.5158, 0.7377], ["O", 0.7493, 0.8574, 0.7928], ["Zr", 0.4186, 0.5399, 0.8248], ["O", 0.6575, 0.9936, 0.6872], ["Sc", 0.1869, 0.5209, 0.7705], ["O", 0.8046, 0.5503, 0.7583], ["O", 0.684, 0.5136, 0.6866], ["O", 0.1818, 0.5037, 0.9072], ["O", 0.8483, 0.9994, 0.7377], ["O", 0.3404, 0.3443, 0.685], ["O", 0.9777, 0.5072, 0.9596], ["O", 0.5533, 0.5078, 0.8564], ["Sc", 0.4888, 0.0111, 0.7185], ["Sc", 0.0231, 0.0078, 0.7186], ["O", 0.5805, 0.9262, 0.7439], ["O", 0.324, 0.8025, 0.9116], ["Zr", 0.0088, 0.8171, 0.8907], ["O", 0.9816, 0.6421, 0.9101], ["O", 0.824, 0.246, 0.752], ["O", 0.6608, 0.847, 0.9612], ["O", 0.9922, 0.6714, 0.6896], ["Sc", 0.6271, 0.6636, 0.885], ["O", 0.2634, 0.4734, 0.8541], ["Zr", 0.7609, 0.6742, 0.7853], ["O", 0.0665, 0.8638, 0.8496], ["Zr", 0.7925, 0.5164, 0.9365], ["O", 0.453, 0.1433, 0.9057], ["N", 0.1733, 0.0828, 0.803], ["O", 0.8395, 0.6747, 0.6396], ["Zr", 0.4836, 0.3139, 0.8883], ["N", 0.298, 0.3128, 0.9048], ["O", 0.6762, 0.3508, 0.96], ["Sc", 0.0042, 0.8369, 0.6628], ["O", 0.999, 0.0092, 0.6397], ["O", 0.1682, 0.8571, 0.6389], ["O", 0.1671, 0.5066, 0.6938], ["O", 0.9944, 0.0124, 0.9619], ["O", 0.9757, 0.8179, 0.7926], ["Sc", 0.3241, 0.9992, 0.6633], ["O", 0.0086, 0.1608, 0.6903], ["Sc", 0.2276, 0.0805, 0.8429], ["Zr", 0.508, 0.3441, 0.6699], ["O", 0.0603, 0.1086, 0.8556], ["O", 0.3671, 0.9888, 0.7504], ["O", 0.9296, 0.256, 0.8648], ["O", 0.4828, 0.9758, 0.9588], ["O", 0.5023, 0.7168, 0.856], ["O", 0.4393, 0.713, 0.8026], ["Sc", 0.6803, 0.1726, 0.6642], ["O", 0.5013, 0.1613, 0.6876], ["O", 0.2719, 0.4244, 0.7949], ["O", 0.1556, 0.9779, 0.9114], ["O", 0.0468, 0.5331, 0.7964], ["N", 0.831, 0.3275, 0.6887], ["Sc", 0.8418, 0.015, 0.664], ["O", 0.6826, 0.3348, 0.8666], ["O", 0.3035, 0.1261, 0.9598], ["O", 0.3513, 0.6655, 0.64], ["O", 0.6827, 0.0255, 0.8602], ["O", 0.9481, 0.1332, 0.7951], ["O", 0.1699, 0.1138, 0.7466], ["Sc", 0.675, 0.6755, 0.6625], ["Zr", 0.1627, 0.1543, 0.9335], ["Sc", 0.8513, 0.6663, 0.722], ["O", 0.1596, 0.0088, 0.6844], ["Sc", 0.6257, 0.8696, 0.8278], ["O", 0.4924, 0.9993, 0.6399], ["Zr", 0.774, 0.0619, 0.7712], ["Sc", 0.3232, 0.4837, 0.9313], ["Zr", 0.4095, 0.8573, 0.7791], ["Sc", 0.8277, 0.8497, 0.9441], ["Sc", 0.3407, 0.9939, 0.9333]]}, "structure_after_r2scan": {"lattice_angstrom": [[9.567, 5.524, 0.0], [-9.567, 5.524, 0.0], [0.0, 0.0, 46.741]], "sites_fractional": [["Ga", 0.0027, 0.5011, 0.5989], ["Ga", 0.168, 0.8336, 0.5999], ["Ga", 0.0011, 0.0012, 0.5996], ["Ga", 0.1691, 0.3363, 0.6007], ["Ga", 0.3347, 0.6661, 0.6006], ["Ga", 0.3361, 0.1684, 0.6007], ["Ga", 0.5006, 0.4998, 0.601], ["Ga", 0.6688, 0.8355, 0.5996], ["Ga", 0.5007, 0.0011, 0.5999], ["Ga", 0.6691, 0.3351, 0.6003], ["Ga", 0.8355, 0.6669, 0.5995], ["Ga", 0.8347, 0.167, 0.5997], ["N", 0.1708, 0.669, 0.5863], ["N", 0.3348, 0.0022, 0.5865], ["N", 0.1694, 0.1682, 0.5871], ["N", 0.3362, 0.501, 0.5865], ["N", 0.5013, 0.8346, 0.5867], ["N", 0.502, 0.3345, 0.587], ["N", 0.6672, 0.6668, 0.5869], ["N", 0.835, 0.0005, 0.5859], ["N", 0.6673, 0.1682, 0.5866], ["N", 0.8333, 0.5002, 0.5859], ["N", 0.0012, 0.8344, 0.5863], ["N", 0.0021, 0.3328, 0.5864], ["Ga", 0.1677, 0.6673, 0.5448], ["Ga", 0.3336, 0.0005, 0.5449], ["Ga", 0.1673, 0.1672, 0.5451], ["Ga", 0.3338, 0.5002, 0.545], ["Ga", 0.5, 0.8334, 0.5449], ["Ga", 0.5003, 0.3336, 0.5451], ["Ga", 0.6665, 0.6665, 0.545], ["Ga", 0.8336, 0.0, 0.5445], ["Ga", 0.6667, 0.167, 0.5449], ["Ga", 0.833, 0.4999, 0.5446], ["Ga", 0.0001, 0.8335, 0.5447], ["Ga", 0.0005, 0.333, 0.5448], ["N", 0.0, 0.5, 0.531], ["N", 0.1667, 0.8333, 0.531], ["N", 0.0, 0.0, 0.531], ["N", 0.1667, 0.3333, 0.531], ["N", 0.3333, 0.6667, 0.531], ["N", 0.3333, 0.1667, 0.531], ["N", 0.5, 0.5, 0.531], ["N", 0.6667, 0.8333, 0.531], ["N", 0.5, 0.0, 0.531], ["N", 0.6667, 0.3333, 0.531], ["N", 0.8333, 0.6667, 0.531], ["N", 0.8333, 0.1667, 0.531], ["Ga", 0.0, 0.5, 0.4891], ["Ga", 0.1667, 0.8333, 0.4891], ["Ga", 0.0, 0.0, 0.4891], ["Ga", 0.1667, 0.3333, 0.4891], ["Ga", 0.3333, 0.6667, 0.4891], ["Ga", 0.3333, 0.1667, 0.4891], ["Ga", 0.5, 0.5, 0.4891], ["Ga", 0.6667, 0.8333, 0.4891], ["Ga", 0.5, 0.0, 0.4891], ["Ga", 0.6667, 0.3333, 0.4891], ["Ga", 0.8333, 0.6667, 0.4891], ["Ga", 0.8333, 0.1667, 0.4891], ["N", 0.1667, 0.6667, 0.4754], ["N", 0.3333, 1.0, 0.4754], ["N", 0.1667, 0.1667, 0.4754], ["N", 0.3333, 0.5, 0.4754], ["N", 0.5, 0.8333, 0.4754], ["N", 0.5, 0.3333, 0.4754], ["N", 0.6667, 0.6667, 0.4754], ["N", 0.8333, 1.0, 0.4754], ["N", 0.6667, 0.1667, 0.4754], ["N", 0.8333, 0.5, 0.4754], ["N", 0.0, 0.8333, 0.4754], ["N", 1.0, 0.3333, 0.4754], ["Ga", 0.1667, 0.6667, 0.4336], ["Ga", 0.3333, 1.0, 0.4336], ["Ga", 0.1667, 0.1667, 0.4336], ["Ga", 0.3333, 0.5, 0.4336], ["Ga", 0.5, 0.8333, 0.4336], ["Ga", 0.5, 0.3333, 0.4336], ["Ga", 0.6667, 0.6667, 0.4336], ["Ga", 0.8333, 1.0, 0.4336], ["Ga", 0.6667, 0.1667, 0.4336], ["Ga", 0.8333, 0.5, 0.4336], ["Ga", 0.0, 0.8333, 0.4336], ["Ga", 1.0, 0.3333, 0.4336], ["N", 0.0, 0.5, 0.4199], ["N", 0.1667, 0.8333, 0.4199], ["N", 0.0, 0.0, 0.4199], ["N", 0.1667, 0.3333, 0.4199], ["N", 0.3333, 0.6667, 0.4199], ["N", 0.3333, 0.1667, 0.4199], ["N", 0.5, 0.5, 0.4199], ["N", 0.6667, 0.8333, 0.4199], ["N", 0.5, 0.0, 0.4199], ["N", 0.6667, 0.3333, 0.4199], ["N", 0.8333, 0.6667, 0.4199], ["N", 0.8333, 0.1667, 0.4199], ["Ga", 0.0, 0.5, 0.378], ["Ga", 0.1667, 0.8333, 0.378], ["Ga", 0.0, 0.0, 0.378], ["Ga", 0.1667, 0.3333, 0.378], ["Ga", 0.3333, 0.6667, 0.378], ["Ga", 0.3333, 0.1667, 0.378], ["Ga", 0.5, 0.5, 0.378], ["Ga", 0.6667, 0.8333, 0.378], ["Ga", 0.5, 0.0, 0.378], ["Ga", 0.6667, 0.3333, 0.378], ["Ga", 0.8333, 0.6667, 0.378], ["Ga", 0.8333, 0.1667, 0.378], ["N", 0.1667, 0.6667, 0.3643], ["N", 0.3333, 1.0, 0.3643], ["N", 0.1667, 0.1667, 0.3643], ["N", 0.3333, 0.5, 0.3643], ["N", 0.5, 0.8333, 0.3643], ["N", 0.5, 0.3333, 0.3643], ["N", 0.6667, 0.6667, 0.3643], ["N", 0.8333, 1.0, 0.3643], ["N", 0.6667, 0.1667, 0.3643], ["N", 0.8333, 0.5, 0.3643], ["N", 0.0, 0.8333, 0.3643], ["N", 1.0, 0.3333, 0.3643], ["H", 0.3333, 1.0, 0.3425], ["H", 0.1667, 0.1667, 0.3425], ["H", 0.3333, 0.5, 0.3425], ["H", 0.5, 0.8333, 0.3425], ["H", 0.6667, 0.6667, 0.3425], ["H", 0.6667, 0.1667, 0.3425], ["H", 0.8333, 0.5, 0.3425], ["H", 0.0, 0.8333, 0.3425], ["H", 1.0, 0.3333, 0.3425], ["Ga", 0.9949, 0.5016, 0.9988], ["Ga", 0.1663, 0.8314, 0.9983], ["Ga", 0.0029, 0.0014, 0.0006], ["Ga", 0.1709, 0.3315, 0.9985], ["Ga", 0.3274, 0.6629, 0.9986], ["Ga", 0.3282, 0.1601, 0.9983], ["Ga", 0.4998, 0.4995, 0.0072], ["Ga", 0.6606, 0.8335, 0.0004], ["Ga", 0.4953, 0.9963, 0.998], ["Ga", 0.6681, 0.3361, 0.9981], ["Ga", 0.8331, 0.6681, 0.9992], ["Ga", 0.8324, 0.1653, 0.006], ["N", 0.1627, 0.6637, 0.0138], ["N", 0.3326, 0.9983, 0.0135], ["N", 0.1675, 0.1671, 0.0142], ["N", 0.3316, 0.4985, 0.0144], ["N", 0.4948, 0.8314, 0.0138], ["N", 0.4972, 0.3293, 0.0128], ["N", 0.6652, 0.669, 0.0145], ["N", 0.8318, 0.9982, 0.0144], ["N", 0.6642, 0.1657, 0.0126], ["N", 0.8307, 0.5003, 0.0142], ["N", 0.0014, 0.834, 0.0136], ["N", 0.002, 0.3342, 0.012], ["Ga", 0.1662, 0.667, 0.0549], ["Ga", 0.3326, 0.999, 0.0548], ["Ga", 0.1673, 0.1668, 0.0553], ["Ga", 0.3316, 0.5004, 0.0561], ["Ga", 0.4986, 0.8331, 0.055], ["Ga", 0.4992, 0.3305, 0.0555], ["Ga", 0.6684, 0.6685, 0.0562], ["Ga", 0.8335, 0.9985, 0.0562], ["Ga", 0.6641, 0.1661, 0.0553], ["Ga", 0.8334, 0.5005, 0.0552], ["Ga", 0.0012, 0.8332, 0.055], ["Ga", 0.0023, 0.3357, 0.0553], ["N", 0.0, 0.5, 0.0693], ["N", 0.1667, 0.8333, 0.0693], ["N", 0.0, 0.0, 0.0693], ["N", 0.1667, 0.3333, 0.0693], ["N", 0.3333, 0.6667, 0.0693], ["N", 0.3333, 0.1667, 0.0693], ["N", 0.5, 0.5, 0.0693], ["N", 0.6667, 0.8333, 0.0693], ["N", 0.5, 0.0, 0.0693], ["N", 0.6667, 0.3333, 0.0693], ["N", 0.8333, 0.6667, 0.0693], ["N", 0.8333, 0.1667, 0.0693], ["Ga", 0.0, 0.5, 0.1111], ["Ga", 0.1667, 0.8333, 0.1111], ["Ga", 0.0, 0.0, 0.1111], ["Ga", 0.1667, 0.3333, 0.1111], ["Ga", 0.3333, 0.6667, 0.1111], ["Ga", 0.3333, 0.1667, 0.1111], ["Ga", 0.5, 0.5, 0.1111], ["Ga", 0.6667, 0.8333, 0.1111], ["Ga", 0.5, 0.0, 0.1111], ["Ga", 0.6667, 0.3333, 0.1111], ["Ga", 0.8333, 0.6667, 0.1111], ["Ga", 0.8333, 0.1667, 0.1111], ["N", 0.1667, 0.6667, 0.1248], ["N", 0.3333, 1.0, 0.1248], ["N", 0.1667, 0.1667, 0.1248], ["N", 0.3333, 0.5, 0.1248], ["N", 0.5, 0.8333, 0.1248], ["N", 0.5, 0.3333, 0.1248], ["N", 0.6667, 0.6667, 0.1248], ["N", 0.8333, 1.0, 0.1248], ["N", 0.6667, 0.1667, 0.1248], ["N", 0.8333, 0.5, 0.1248], ["N", 0.0, 0.8333, 0.1248], ["N", 1.0, 0.3333, 0.1248], ["Ga", 0.1667, 0.6667, 0.1667], ["Ga", 0.3333, 1.0, 0.1667], ["Ga", 0.1667, 0.1667, 0.1667], ["Ga", 0.3333, 0.5, 0.1667], ["Ga", 0.5, 0.8333, 0.1667], ["Ga", 0.5, 0.3333, 0.1667], ["Ga", 0.6667, 0.6667, 0.1667], ["Ga", 0.8333, 1.0, 0.1667], ["Ga", 0.6667, 0.1667, 0.1667], ["Ga", 0.8333, 0.5, 0.1667], ["Ga", 0.0, 0.8333, 0.1667], ["Ga", 1.0, 0.3333, 0.1667], ["N", 0.0, 0.5, 0.1804], ["N", 0.1667, 0.8333, 0.1804], ["N", 0.0, 0.0, 0.1804], ["N", 0.1667, 0.3333, 0.1804], ["N", 0.3333, 0.6667, 0.1804], ["N", 0.3333, 0.1667, 0.1804], ["N", 0.5, 0.5, 0.1804], ["N", 0.6667, 0.8333, 0.1804], ["N", 0.5, 0.0, 0.1804], ["N", 0.6667, 0.3333, 0.1804], ["N", 0.8333, 0.6667, 0.1804], ["N", 0.8333, 0.1667, 0.1804], ["Ga", 0.0, 0.5, 0.2223], ["Ga", 0.1667, 0.8333, 0.2223], ["Ga", 0.0, 0.0, 0.2223], ["Ga", 0.1667, 0.3333, 0.2223], ["Ga", 0.3333, 0.6667, 0.2223], ["Ga", 0.3333, 0.1667, 0.2223], ["Ga", 0.5, 0.5, 0.2223], ["Ga", 0.6667, 0.8333, 0.2223], ["Ga", 0.5, 0.0, 0.2223], ["Ga", 0.6667, 0.3333, 0.2223], ["Ga", 0.8333, 0.6667, 0.2223], ["Ga", 0.8333, 0.1667, 0.2223], ["N", 0.1667, 0.6667, 0.236], ["N", 0.3333, 1.0, 0.236], ["N", 0.1667, 0.1667, 0.236], ["N", 0.3333, 0.5, 0.236], ["N", 0.5, 0.8333, 0.236], ["N", 0.5, 0.3333, 0.236], ["N", 0.6667, 0.6667, 0.236], ["N", 0.8333, 1.0, 0.236], ["N", 0.6667, 0.1667, 0.236], ["N", 0.8333, 0.5, 0.236], ["N", 0.0, 0.8333, 0.236], ["N", 1.0, 0.3333, 0.236], ["H", 0.3333, 1.0, 0.2578], ["H", 0.1667, 0.1667, 0.2578], ["H", 0.3333, 0.5, 0.2578], ["H", 0.5, 0.8333, 0.2578], ["H", 0.6667, 0.6667, 0.2578], ["H", 0.6667, 0.1667, 0.2578], ["H", 0.8333, 0.5, 0.2578], ["H", 0.0, 0.8333, 0.2578], ["H", 1.0, 0.3333, 0.2578], ["O", 0.813, 0.1423, 0.6383], ["Zr", 0.1728, 0.9489, 0.7709], ["O", 0.7011, 0.6977, 0.7423], ["Sc", 0.3135, 0.5022, 0.6676], ["O", 0.5749, 0.5257, 0.801], ["N", 0.838, 0.8406, 0.8996], ["Zr", 0.8631, 0.4911, 0.6654], ["Sc", 0.4807, 0.8111, 0.9393], ["O", 0.1116, 0.3371, 0.7488], ["Sc", 0.4937, 0.8305, 0.6621], ["Zr", 0.9855, 0.3312, 0.7159], ["N", 0.8142, 0.6785, 0.9602], ["Sc", 0.9577, 0.9654, 0.8157], ["Sc", 0.1702, 0.1815, 0.6638], ["N", 0.3179, 0.6433, 0.959], ["O", 0.4218, 0.2462, 0.8473], ["O", 0.0019, 0.1517, 0.91], ["Sc", 0.1345, 0.3288, 0.8794], ["Zr", 0.0677, 0.7034, 0.8214], ["Sc", 0.1722, 0.6661, 0.7132], ["N", 0.8323, 0.8329, 0.6893], ["O", 0.2963, 0.6961, 0.748], ["O", 0.8312, 0.595, 0.8203], ["Sc", 0.8617, 0.4198, 0.7746], ["O", 0.8029, 0.8864, 0.8462], ["Sc", 0.6445, 0.4281, 0.8298], ["O", 0.1626, 0.6849, 0.8556], ["N", 0.2423, 0.8411, 0.7986], ["O", 0.6704, 0.8356, 0.6396], ["Zr", 0.1478, 0.6496, 0.9357], ["O", 0.6694, 0.3341, 0.641], ["Zr", 0.8768, 0.0437, 0.8757], ["O", 0.1784, 0.8192, 0.9594], ["Sc", 0.1559, 0.2298, 0.7789], ["O", 0.6403, 0.5088, 0.9091], ["O", 0.7379, 0.3128, 0.8105], ["O", 0.3534, 0.8584, 0.6912], ["O", 0.0258, 0.8344, 0.7362], ["O", 0.5207, 0.6889, 0.6874], ["O", 0.9932, 0.5039, 0.6369], ["O", 0.511, 0.4966, 0.6411], ["O", 0.1898, 0.3438, 0.6397], ["O", 0.4873, 0.6673, 0.9122], ["O", 0.2076, 0.3302, 0.9604], ["O", 0.6086, 0.0036, 0.7983], ["Zr", 0.7577, 0.2364, 0.8483], ["Zr", 0.6724, 0.8281, 0.7192], ["Sc", 0.3083, 0.6662, 0.8756], ["O", 0.3466, 0.1757, 0.6411], ["O", 0.0224, 0.5118, 0.7379], ["O", 0.7521, 0.858, 0.7929], ["Zr", 0.4202, 0.5445, 0.8245], ["O", 0.6587, 0.9908, 0.6868], ["Sc", 0.1809, 0.5178, 0.7706], ["O", 0.8048, 0.5495, 0.7584], ["O", 0.6839, 0.5102, 0.6865], ["O", 0.1832, 0.511, 0.9072], ["O", 0.8486, 0.9961, 0.7369], ["O", 0.3415, 0.341, 0.685], ["O", 0.9808, 0.5116, 0.9598], ["O", 0.5537, 0.5135, 0.8565], ["Sc", 0.4908, 0.0101, 0.7185], ["Sc", 0.0254, 0.0062, 0.7189], ["O", 0.5801, 0.9219, 0.7433], ["O", 0.3247, 0.8088, 0.912], ["Zr", 0.0104, 0.8205, 0.89], ["O", 0.9805, 0.6454, 0.9104], ["O", 0.8239, 0.2418, 0.7516], ["O", 0.6619, 0.8517, 0.9613], ["O", 0.992, 0.668, 0.6897], ["Sc", 0.6286, 0.6722, 0.8843], ["O", 0.2662, 0.4825, 0.8543], ["Zr", 0.7615, 0.6744, 0.7852], ["O", 0.0663, 0.8712, 0.849], ["Zr", 0.7915, 0.5217, 0.9361], ["O", 0.4543, 0.1507, 0.9059], ["N", 0.1777, 0.0822, 0.8032], ["O", 0.8391, 0.6713, 0.6394], ["Zr", 0.4863, 0.322, 0.888], ["N", 0.2992, 0.3195, 0.9048], ["O", 0.6786, 0.3557, 0.96], ["Sc", 0.0039, 0.833, 0.6631], ["O", 0.9999, 0.0067, 0.6396], ["O", 0.1683, 0.8541, 0.6388], ["O", 0.1677, 0.5019, 0.6939], ["O", 0.9946, 0.0169, 0.9619], ["O", 0.9779, 0.8174, 0.7924], ["Sc", 0.3233, 0.9953, 0.6636], ["O", 0.0094, 0.1585, 0.6902], ["Sc", 0.2298, 0.0874, 0.8433], ["Zr", 0.5086, 0.3402, 0.6701], ["O", 0.0652, 0.1193, 0.8553], ["O", 0.3697, 0.9891, 0.7502], ["O", 0.9333, 0.2661, 0.8655], ["O", 0.4848, 0.9816, 0.959], ["O", 0.5047, 0.7246, 0.856], ["O", 0.4441, 0.7168, 0.8025], ["Sc", 0.6816, 0.1696, 0.6643], ["O", 0.5015, 0.1585, 0.6875], ["O", 0.2701, 0.4265, 0.7955], ["O", 0.1563, 0.9814, 0.9111], ["O", 0.0398, 0.529, 0.7968], ["N", 0.8317, 0.3252, 0.6886], ["Sc", 0.8426, 0.012, 0.6641], ["O", 0.6859, 0.3444, 0.8672], ["O", 0.3036, 0.1289, 0.9599], ["O", 0.3522, 0.6629, 0.6398], ["O", 0.6895, 0.0352, 0.8595], ["O", 0.9511, 0.1307, 0.7948], ["O", 0.1704, 0.112, 0.7469], ["Sc", 0.6743, 0.6718, 0.6624], ["Zr", 0.1645, 0.1591, 0.9328], ["Sc", 0.8514, 0.6644, 0.722], ["O", 0.1596, 0.0056, 0.6843], ["Sc", 0.6293, 0.8751, 0.8277], ["O", 0.4924, 0.9963, 0.6398], ["Zr", 0.7774, 0.0586, 0.7709], ["Sc", 0.3259, 0.49, 0.9309], ["Zr", 0.4113, 0.8558, 0.7785], ["Sc", 0.8291, 0.8553, 0.9436], ["Sc", 0.3427, 0.9998, 0.9329]]}, "definitions": "The barrier for holes is the channel's valence edge less the insulator's, and that for electrons is the insulator's conduction edge less the channel's. By our own rule, the glass's valence edge passes over one filled level for every 20 anions, which in oxides usually puts it 0.2 to 0.7 eV under the highest, and with nitrogen can put it further. Its conduction edge passes over up to as many empty levels that are spread over fewer than ten atoms.", "run_times": ["r²SCAN and HSE06 on the channel's crystal (4 atoms): 11 s on 16 vCPUs (Intel Xeon).", "melt, quench and vibrations of the glass with PET-MAD, 6 runs (105 atoms): 2,000 to 2,181 s each on 4 vCPUs (AMD EPYC).", "r²SCAN relaxation of the glass in the DFT code, 6 runs (105 atoms): 146 to 685 s each on 16 vCPUs (AMD EPYC, Intel Xeon).", "levels of the glass in the DFT code, once with HSE06 and twice with dielectric-dependent PBE0, 6 runs (105 atoms): 254 to 1,085 s each on 16 vCPUs (AMD EPYC, Intel Xeon).", "melt and quench of the insulator on the channel with PET-MAD, 10 runs (289 atoms): 941 to 1,762 s each on 16 vCPUs (AMD EPYC, Intel Xeon).", "r²SCAN relaxation of the stack in the DFT code, 10 runs (379 atoms): 388 to 1,444 s each on 16 vCPUs (AMD EPYC, Intel Xeon)."]}